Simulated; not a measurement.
{"formula": "ZnAlAsS", "space_group": "R3m", "property": "Seebeck coefficient against doping and temperature", "of": {"carriers": "electrons"}, "method": {"name": "Boltzmann equation at a constant relaxation time, on r²SCAN's bands with spin–orbit coupling", "program": "The DFT code and BoltzTraP2 26.3.1"}, "notes": ["BoltzTraP2 interpolated the bands from 145 k-points that symmetry leaves distinct, and misses further points near the edges by about 1 meV.", "Each mass is that of one parabolic band with as many electrons and the same conductivity or Seebeck coefficient.", "The values without an axis are for grains of all orientations side by side.", "While one sign of carrier conducts, the coefficient depends on how the relaxation time changes with energy, and not on its length. The second set of values has scattering in proportion to the density of states, which in doped crystals missed measurements by more, nearly always falling short, and sometimes had the wrong sign.", "Doping only moves the Fermi level in the static crystal's bands, which is crude at 10²¹ per cm³. Phonon drag and polarons are left out, and whether the crystal can be so doped or so heated isn't calculated.", "The remaining notes are on the crystal's structure and ground state.", "The gap in r²SCAN is typically 20 to 30% too narrow, by our tests."], "caution": "Some of these results are doubtful; see the notes after them.", "structure": {"cell": {"a": 3.932, "c": 19.068}, "sites": [["Zn", "3a", 0, 0, 0], ["Al", "3a", 0, 0, 0.4972], ["As", "3a", 0, 0, 0.8733], ["S", "3a", 0, 0, 0.3762]], "relaxed_in": "r²SCAN", "starting_structure": "a calculated one from the Alexandria database"}, "values": {"net_doping_per_cm3": [1e+18, 1e+19, 1e+20, 1e+21], "seebeck_coefficient_microvolt_per_K": {"300 K": [-290, -119, -32, null], "600 K": [-382, -194, -70, null], "900 K": [-443, -252, -116, null]}, "seebeck_coefficient_with_scattering_by_density_of_states_microvolt_per_K": {"300 K": [-239, -80, -12, null], "600 K": [-326, -143, -20, null], "900 K": [-378, -188, -35, null]}, "seebeck_coefficient_by_axis_microvolt_per_K": {"a": {"300 K": [-290, -119, -33, null], "600 K": [-383, -196, -72, null], "900 K": [-446, -255, -120, null]}, "c": {"300 K": [-289, -117, -30, null], "600 K": [-379, -192, -66, null], "900 K": [-438, -247, -108, null]}}, "conductivity_over_relaxation_time_1e18_per_ohm_m_s": {"300 K": [0.13, 1.3, 10, null], "600 K": [0.12, 1.2, 9.8, null], "900 K": [0.12, 1.1, 9.4, null]}, "conductivity_over_relaxation_time_by_axis_1e18_per_ohm_m_s": {"a": {"300 K": [0.13, 1.2, 10, null], "600 K": [0.12, 1.2, 9.9, null], "900 K": [0.11, 1.1, 9.6, null]}, "c": {"300 K": [0.14, 1.3, 9.9, null], "600 K": [0.13, 1.2, 9.7, null], "900 K": [0.12, 1.1, 9.1, null]}}, "undoped_seebeck_coefficient_microvolt_per_K": {"900 K": -502}, "undoped_seebeck_coefficient_with_scattering_by_density_of_states_microvolt_per_K": {"900 K": -935}, "undoped_seebeck_coefficient_by_axis_microvolt_per_K": {"a": {"900 K": -334}, "c": {"900 K": -952}}, "undoped_conductivity_over_relaxation_time_1e18_per_ohm_m_s": {"900 K": 8.2e-05}, "undoped_conductivity_over_relaxation_time_by_axis_1e18_per_ohm_m_s": {"a": {"900 K": 9e-05}, "c": {"900 K": 6.7e-05}}, "undoped_carriers_of_each_sign_per_cm3": {"900 K": 540000000000000.0}, "fermi_level_above_the_conduction_band_bottom_eV": {"300 K": [-0.02, 0.07, 0.33, null], "600 K": [-0.1, 0.04, 0.32, null], "900 K": [-0.2, -0.01, 0.29, null]}, "conductivity_mass_in_electron_masses": {"300 K": [0.21, 0.22, 0.28, null], "600 K": [0.23, 0.23, 0.29, null], "900 K": [0.25, 0.25, 0.3, null]}, "seebeck_mass_in_electron_masses": {"300 K": [0.2, 0.21, 0.23, null], "600 K": [0.21, 0.21, 0.26, null], "900 K": [0.23, 0.23, 0.31, null]}, "highest_power_factor_over_relaxation_time_1e10_W_per_m_K2_s": {"300 K": 2.5, "600 K": 11, "900 K": 27}, "doping_at_that_power_factor_per_cm3": {"300 K": 2e+20, "600 K": 3e+20, "900 K": 3e+20}, "seebeck_coefficient_at_that_power_factor_microvolt_per_K": {"300 K": -35, "600 K": -72, "900 K": -104}, "with_a_coefficient_of_at_least_100_microvolt_per_K": {"highest_power_factor_over_relaxation_time_1e10_W_per_m_K2_s": {"300 K": 1.8, "600 K": 5.0}, "doping_at_that_power_factor_per_cm3": {"300 K": 8e+18, "600 K": 3e+19}, "seebeck_coefficient_at_that_power_factor_microvolt_per_K": {"300 K": -135, "600 K": -129}}, "gap_of_these_bands_eV": 1.73}, "ground_state": {"method": "r²SCAN", "program": "dft", "energy_above_hull_meV_per_atom": 3, "magnetic_order": "none"}, "notes_on_the_results": {"notes": ["The bands have a gap of 1.73 eV, against a gap of 1.82 eV without spin–orbit coupling.", "Within 0.3 eV of their bottom, the conduction bands have minima at Γ (one valley).", "The undoped values hang on the gap, and the coefficient above all on the assumption that electrons and holes have the same relaxation time. At 900 K they hold only for a perfect crystal, since a real one's defects can outnumber so few carriers. At 900 K the coefficient can be tens of μV/K off, since the sums count no state over 18 kT from the Fermi level. At 300 and 600 K the gap is too wide for the sums to give them.", "A null Seebeck coefficient at one doping is where the Fermi level would lie over 0.5 eV beyond the gap, which wasn't calculated.", "The highest power factor is sought among the dopings of 10¹⁷ to 10²¹ per cm³ that give the coefficient the carriers' own sign, and leave the Fermi level within 0.5 eV of the gap. At 300, 600 and 900 K it is still rising at one of those limits. At 300 and 600 K its coefficient is under 100 μV/K in size, so the carriers' own conduction of heat would leave a poor thermoelectric."], "on_the_method": {"known_error": "In our only tests with gaps over 1 eV in r²SCAN, on three oxides and TiCoSb, whose gaps reach 2.2 eV, it fell short of all 14 measured coefficients, typically by a third."}}, "run_times": {"this_property": ["r²SCAN+SOC single point with band energies, 3 runs (4 atoms, 108 k-points): from 12 s (bands at 45 k-points) to 15 s (bands at 70 k-points) on 4 vCPUs (AMD EPYC), summing to 40 s.", "BoltzTraP2, band interpolation and Boltzmann transport (4 atoms, 10 bands, 145 irreducible k-points): 8 s on 4 vCPUs (AMD EPYC).", "BoltzTraP2, band interpolation and search for valleys (4 atoms, 10 bands, 145 irreducible k-points): 5 s on 4 vCPUs (AMD EPYC).", "Together these used 3.5 vCPU-minutes."]}}